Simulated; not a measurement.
{"material": "amorphous SiO₂/largely crystalline HfO₂ with an oxide layer of 75% Al and 25% Sn", "family": "dipole layers between amorphous silica and largely crystalline hafnia", "design": {"dopant": "Sn", "codopant": "Al", "share": 75}, "added_cations_1e14_per_cm2": {"Al": 5.44, "Sn": 1.81}, "method": "Learned potentials made this structure. NEP89 quenched the two films, and PET-MAD relaxed them, and then, with every mass set to 25 u, melted the middle of the stack at 5000 K, held it at 3200 K for 4.5 ps, cooled it to 1400 K in 9 ps and then to 100 K, and relaxed it. r²SCAN at 500 eV (PAW, Γ point, dipole correction) then relaxed it for up to 12 steps, towards 0.12 eV/Å. Atoms tagged 0 stayed where the potentials put them, and those tagged 2 moved as one body. The undoped stacks' and crystalline oxides' values were calculated beforehand in the DFT code, with the same PAW files. A threshold shift is the vacuum step of a blank, which is the same stack with a layer of HfO₂, less this stack's.", "check_against_measurements": "This method missed its check: for six elements, differences between mean shifts were 0.32 V off, where 0.25 was allowed and predicting no change gives 0.44. That supports a large change's direction, and not its size. The other quantities are unchecked. Measured with Al alone, in other stacks: +40 mV for each 10¹⁴/cm² (Suarez-Segovia et al., IEEE Electron Device Letters), and +0.12 V for 0.56 nm of its oxide (Zheng et al., IEEE Transactions on Electron Devices, 2022). No measured shift was compared for Sn.", "limits": "There is no silicon channel, gate metal or fixed charge, and the layer was put at the interface by hand. The potentials have no explicit long-range electrostatics. PET-MAD's energies favour large dipoles more than r²SCAN's do, so it probably exaggerates differences between layers. The slab's free faces can set its gap. The melt's height is fixed by an assumed volume for each oxide, which the added thickness mostly repeats.", "note": "This is one small glass. Its step scatters from glass to glass by 0.6 to 1.2 V, depending on the layer, so only the mean of many is a prediction. A state's shares are as the DFT code divides it among the atoms, and another division would give other shares.", "zero_of_the_shifts": "The blank only adds HfO₂ to HfO₂, which should shift nothing, yet its vacuum step lies 0.26 ± 0.05 V from that of the stack with no layer, for an unknown cause. So the zero of these shifts is unsure by about that much, and those from the blank were mostly more negative than the measured ones. This layer's mean shift is negative from the blank and positive from the stack with no layer, so the calculation doesn't show which way it moves a threshold.", "threshold_shift_of_all_cells_V": {"mean": -0.05, "standard_error": 0.076, "cells": 117, "mean_from_the_stack_with_no_layer": 0.253}, "r2SCAN": {"vacuum_step_hafnia_less_silica_eV": -1.003, "slab_gap_eV": 3.521, "highest_filled_state_shares": {"O": 0.95, "Si": 0.0, "Hf": 0.05, "Al": 0.0, "Sn": 0.0}, "lowest_empty_state_shares": {"O": 0.57, "Si": 0.06, "Hf": 0.01, "Al": 0.06, "Sn": 0.3}, "threshold_shift_V": -0.902, "largest_force_left_eV_per_angstrom": 0.103, "dopants": {"Al": {"effective_coordination_number": 3.85, "oxygen_bond_angstrom": 1.773, "share_of_its_oxygens_on_Si": 0.48, "share_of_its_oxygens_on_Hf": 0.57}, "Sn": {"effective_coordination_number": 4.77, "oxygen_bond_angstrom": 2.016, "share_of_its_oxygens_on_Si": 0.6, "share_of_its_oxygens_on_Hf": 0.4}}, "Si_O_Si_bridges": 39, "oxygens_on_one_Si": 18, "O_O_bonds": 0}, "structure_from_the_learned_potentials": {"cell_angstrom": [10.5, 10.5, 29.0], "elements": "O O O O O Si O Si O O O O Si O Si O Si O Si O O O O Si O Si Si Si O Si O O O Si O Si Si O Si Si O O Si O O Si O Si O O O O O O O Si Si O O O O Si O O O O O O Si O O Si O Hf O O O O Hf Hf O O Hf O O Hf O O Hf O Hf O O O O O Hf O Hf O O O O O O O Hf O O O Hf Hf Hf O O Hf O Hf Hf O O O Hf Hf Hf O O O O O O Hf Hf Hf O O Hf O O O O O O Hf O Al Al O O O Sn O O Al Sn O Al O O O O O Al O Al", "tags": "000101110101011001100000000101101110000000101101110011000101111110111101122221211211221121212222121122221221211221121212221111222112111211111212111111111111111111111", "positions_angstrom": [[1.98, 3.914, 8.031], [7.871, 2.614, 8.149], [5.545, 5.747, 6.653], [5.581, 8.511, 10.713], [4.013, 0.08, 6.073], [2.581, 1.987, 11.389], [5.576, 4.198, 10.967], [1.043, 4.553, 11.796], [9.98, 6.447, 5.271], [0.404, 1.722, 15.122], [4.756, 4.007, 8.42], [5.79, 1.866, 9.685], [0.583, 4.335, 8.76], [7.213, 10.026, 9.379], [8.662, 7.592, 12.63], [0.914, 9.46, 9.01], [7.845, 2.907, 6.534], [1.762, 3.145, 12.161], [2.112, 10.387, 9.604], [8.814, 4.104, 6.012], [8.344, 1.584, 5.698], [6.611, 7.559, 8.33], [1.002, 4.284, 5.617], [5.262, 9.753, 6.689], [1.362, 9.98, 6.496], [8.335, 0.04, 6.221], [10.143, 5.045, 6.111], [9.719, 0.594, 15.173], [5.351, 8.254, 6.065], [3.401, 3.555, 16.473], [1.521, 1.055, 10.579], [2.798, 0.661, 8.324], [8.281, 4.235, 10.137], [6.93, 0.872, 10.199], [8.803, 0.809, 13.839], [9.176, 7.733, 5.909], [5.084, 4.227, 6.851], [10.095, 8.07, 7.206], [2.203, 3.553, 6.443], [0.196, 9.522, 7.562], [6.27, 3.27, 6.283], [4.989, 9.603, 8.276], [5.061, 2.152, 14.609], [9.394, 0.018, 7.476], [8.384, 1.605, 10.465], [4.906, 3.248, 9.833], [2.123, 1.965, 6.138], [5.803, 4.439, 12.561], [8.789, 0.95, 16.426], [3.451, 2.811, 10.302], [6.756, 10.362, 6.56], [8.835, 9.25, 5.292], [5.081, 5.763, 13.077], [5.262, 0.58, 14.274], [10.26, 2.956, 8.933], [2.582, 0.539, 6.725], [6.294, 7.138, 6.782], [3.097, 9.465, 10.472], [7.734, 7.048, 6.102], [5.475, 3.068, 13.328], [7.483, 4.636, 12.731], [8.593, 4.939, 11.547], [8.636, 6.549, 11.374], [1.651, 5.73, 12.702], [8.719, 9.078, 12.105], [10.331, 5.324, 7.714], [7.379, 7.287, 13.624], [0.99, 4.949, 10.202], [8.754, 2.849, 9.45], [3.563, 1.05, 12.281], [3.7, 4.014, 6.034], [6.08, 8.829, 9.218], [4.625, 10.331, 16.731], [1.8, 7.347, 22.201], [5.297, 0.664, 23.729], [0.049, 0.978, 21.903], [5.296, 3.471, 23.667], [0.279, 7.896, 17.873], [8.8, 2.097, 22.196], [5.32, 1.043, 18.115], [10.394, 4.858, 14.743], [1.797, 0.665, 23.724], [3.535, 3.55, 19.654], [10.251, 9.568, 15.333], [5.301, 8.724, 23.675], [5.3, 7.348, 22.206], [5.332, 7.642, 20.14], [10.322, 2.643, 17.95], [3.55, 10.013, 23.301], [2.044, 9.924, 19.319], [0.051, 10.015, 23.299], [8.551, 3.886, 15.948], [3.549, 0.979, 21.909], [8.8, 5.912, 23.726], [5.295, 5.911, 23.729], [7.053, 8.756, 21.724], [8.71, 1.306, 18.357], [0.049, 6.231, 21.907], [8.43, 5.658, 14.851], [7.072, 0.076, 18.429], [1.798, 5.911, 23.722], [3.549, 6.232, 21.906], [1.796, 3.472, 23.662], [7.049, 6.232, 21.914], [10.404, 5.315, 17.993], [3.543, 3.501, 21.712], [0.047, 4.76, 23.291], [4.268, 4.902, 16.72], [0.049, 8.752, 21.721], [8.701, 4.95, 19.806], [0.098, 3.794, 19.585], [3.545, 4.761, 23.293], [5.298, 2.097, 22.2], [8.846, 2.433, 20.09], [3.603, 7.294, 17.923], [7.051, 10.014, 23.305], [5.266, 2.265, 20.026], [1.798, 2.096, 22.193], [6.831, 8.918, 19.596], [1.802, 8.722, 23.67], [8.798, 3.473, 23.665], [0.044, 3.502, 21.708], [1.75, 6.255, 17.773], [5.452, 6.491, 17.166], [0.369, 8.993, 19.626], [9.492, 10.287, 19.265], [7.047, 3.506, 21.714], [7.049, 0.982, 21.915], [8.801, 8.724, 23.678], [3.736, 2.592, 17.787], [4.952, 10.052, 19.454], [7.047, 4.762, 23.298], [6.86, 3.919, 19.679], [3.528, 8.606, 19.572], [8.749, 7.728, 19.963], [8.804, 0.665, 23.726], [8.688, 6.417, 18.394], [1.732, 2.535, 20.126], [2.058, 4.867, 19.186], [5.958, 2.511, 15.9], [5.097, 4.833, 19.582], [3.558, 8.755, 21.719], [1.797, 7.416, 20.028], [8.8, 7.351, 22.206], [1.893, 4.216, 16.519], [8.091, 0.09, 12.534], [10.39, 8.053, 16.116], [4.719, 8.736, 13.471], [6.541, 0.425, 11.75], [7.026, 5.168, 17.894], [4.506, 9.837, 11.824], [9.951, 4.325, 12.134], [1.297, 7.007, 15.666], [5.607, 7.183, 13.908], [0.049, 3.393, 16.097], [3.575, 2.692, 15.109], [4.921, 9.595, 15.189], [6.988, 2.649, 18.087], [6.549, 5.41, 15.527], [9.833, 7.075, 13.658], [6.935, 7.683, 18.029], [8.957, 6.946, 16.258], [6.918, 3.805, 16.597], [5.346, 7.818, 15.584], [0.85, 6.197, 14.152]]}, "structure_after_r2SCAN": {"cell_angstrom": [10.5, 10.5, 29.0], "elements": "O O O O O Si O Si O O O O Si O Si O Si O Si O O O O Si O Si Si Si O Si O O O Si O Si Si O Si Si O O Si O O Si O Si O O O O O O O Si Si O O O O Si O O O O O O Si O O Si O Hf O O O O Hf Hf O O Hf O O Hf O O Hf O Hf O O O O O Hf O Hf O O O O O O O Hf O O O Hf Hf Hf O O Hf O Hf Hf O O O Hf Hf Hf O O O O O O Hf Hf Hf O O Hf O O O O O O Hf O Al Al O O O Sn O O Al Sn O Al O O O O O Al O Al", "tags": "000101110101011001100000000101101110000000101101110011000101111110111101122221211211221121212222121122221221211221121212221111222112111211111212111111111111111111111", "positions_angstrom": [[1.98, 3.914, 8.031], [7.871, 2.614, 8.149], [5.545, 5.747, 6.653], [5.57, 8.557, 10.72], [4.013, 0.08, 6.073], [2.514, 2.022, 11.364], [5.503, 4.233, 10.955], [0.951, 4.572, 11.796], [9.98, 6.447, 5.271], [0.258, 1.763, 15.209], [4.756, 4.007, 8.42], [5.737, 1.876, 9.692], [0.583, 4.335, 8.76], [7.198, 10.051, 9.371], [8.509, 7.62, 12.604], [0.914, 9.46, 9.01], [7.845, 2.907, 6.534], [1.667, 3.157, 12.139], [2.095, 10.4, 9.6], [8.814, 4.104, 6.012], [8.344, 1.584, 5.698], [6.611, 7.559, 8.33], [1.002, 4.284, 5.617], [5.262, 9.753, 6.689], [1.362, 9.98, 6.496], [8.335, 0.04, 6.221], [10.143, 5.045, 6.111], [9.588, 0.622, 15.2], [5.351, 8.254, 6.065], [3.187, 3.592, 16.453], [1.477, 1.072, 10.548], [2.798, 0.661, 8.324], [8.225, 4.244, 10.117], [6.894, 0.894, 10.191], [8.719, 0.862, 13.84], [9.176, 7.733, 5.909], [5.084, 4.227, 6.851], [10.095, 8.07, 7.206], [2.203, 3.553, 6.443], [0.196, 9.522, 7.562], [6.27, 3.27, 6.283], [4.989, 9.603, 8.276], [4.882, 2.212, 14.594], [9.394, 0.018, 7.476], [8.348, 1.626, 10.47], [4.855, 3.26, 9.836], [2.123, 1.965, 6.138], [5.692, 4.483, 12.551], [8.607, 0.924, 16.431], [3.387, 2.848, 10.282], [6.756, 10.362, 6.56], [8.835, 9.25, 5.292], [4.972, 5.815, 13.046], [5.105, 0.639, 14.276], [10.26, 2.956, 8.933], [2.582, 0.539, 6.725], [6.294, 7.138, 6.782], [3.078, 9.49, 10.478], [7.734, 7.048, 6.102], [5.318, 3.125, 13.315], [7.376, 4.658, 12.723], [8.487, 4.963, 11.532], [8.488, 6.573, 11.352], [1.523, 5.735, 12.738], [8.626, 9.109, 12.095], [10.331, 5.324, 7.714], [7.217, 7.354, 13.595], [0.956, 4.962, 10.2], [8.744, 2.861, 9.453], [3.51, 1.097, 12.245], [3.7, 4.014, 6.034], [6.076, 8.836, 9.223], [4.409, 10.375, 16.715], [1.542, 7.389, 22.201], [5.039, 0.706, 23.729], [-0.209, 1.019, 21.902], [5.038, 3.513, 23.667], [0.053, 7.936, 17.874], [8.542, 2.139, 22.196], [5.083, 1.079, 18.117], [10.184, 4.874, 14.729], [1.539, 0.706, 23.724], [3.294, 3.576, 19.652], [10.134, 9.6, 15.323], [5.043, 8.766, 23.675], [5.043, 7.39, 22.206], [5.086, 7.678, 20.134], [10.071, 2.691, 17.959], [3.292, 10.055, 23.3], [1.788, 9.947, 19.317], [-0.207, 10.057, 23.298], [8.341, 3.962, 15.967], [3.291, 1.02, 21.909], [8.542, 5.954, 23.726], [5.037, 5.952, 23.729], [6.796, 8.798, 21.724], [8.47, 1.337, 18.356], [-0.209, 6.272, 21.907], [8.245, 5.718, 14.845], [6.832, 0.122, 18.448], [1.54, 5.953, 23.722], [3.291, 6.273, 21.906], [1.538, 3.513, 23.662], [6.791, 6.274, 21.914], [10.176, 5.352, 17.999], [3.285, 3.543, 21.712], [-0.211, 4.802, 23.291], [4.055, 4.938, 16.696], [-0.209, 8.793, 21.721], [8.455, 4.996, 19.802], [-0.142, 3.831, 19.592], [3.288, 4.803, 23.293], [5.04, 2.138, 22.2], [8.586, 2.47, 20.09], [3.37, 7.329, 17.916], [6.793, 10.056, 23.305], [5.018, 2.292, 20.018], [1.54, 2.138, 22.193], [6.59, 8.95, 19.593], [1.545, 8.764, 23.67], [8.54, 3.514, 23.665], [-0.214, 3.544, 21.708], [1.52, 6.304, 17.799], [5.218, 6.542, 17.161], [0.118, 9.027, 19.631], [9.25, 10.328, 19.281], [6.79, 3.547, 21.714], [6.792, 1.024, 21.915], [8.543, 8.765, 23.678], [3.513, 2.633, 17.767], [4.702, 10.078, 19.438], [6.79, 4.804, 23.298], [6.622, 3.949, 19.677], [3.283, 8.643, 19.572], [8.502, 7.761, 19.956], [8.546, 0.707, 23.726], [8.447, 6.455, 18.391], [1.48, 2.576, 20.122], [1.828, 4.893, 19.182], [5.767, 2.588, 15.881], [4.849, 4.856, 19.584], [3.3, 8.796, 21.719], [1.553, 7.442, 20.017], [8.543, 7.392, 22.206], [1.676, 4.244, 16.52], [8.038, 0.13, 12.533], [10.202, 8.089, 16.122], [4.596, 8.793, 13.456], [6.491, 0.454, 11.745], [6.774, 5.21, 17.902], [4.473, 9.893, 11.815], [9.854, 4.35, 12.1], [1.088, 7.021, 15.674], [5.457, 7.228, 13.914], [-0.169, 3.444, 16.12], [3.39, 2.744, 15.08], [4.755, 9.657, 15.184], [6.764, 2.692, 18.075], [6.356, 5.499, 15.522], [9.657, 7.068, 13.637], [6.7, 7.73, 18.016], [8.755, 7.009, 16.253], [6.698, 3.876, 16.597], [5.139, 7.879, 15.573], [0.672, 6.202, 14.159]]}, "run_times": ["melt and quench of 2 cells with the learned potential PET-MAD, 64 runs (165 atoms): 2,051 to 6,573 s each on 4 vCPUs (AMD EPYC, Intel Xeon).", "r²SCAN relaxation, 127 runs (165 atoms): 98 to 1,062 s each on 16 vCPUs (AMD EPYC, Intel Xeon).", "HSE06 single point, 3 runs (165 atoms): 389 to 684 s each on 16 vCPUs (AMD EPYC)."]}